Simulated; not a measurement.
{"formula": "K2ZrGe2O7", "space_group": "C2/c", "property": "point defect", "of": {"defect": "Nb on Zr's site"}, "method": {"name": "HSE06 supercell at one k-point, with the atoms held where r²SCAN left them after a search in PBEsol, and corrected for its size", "program": "VASP 6.6.1, with our DFT code for the band gap and the permittivities, and pydefect 0.10.1 for the correction"}, "notes": ["Charges from +1 to −3 were calculated, in a supercell of 72 atoms whose images lie 9.7 Å apart. There, at one mean-value k-point, away from Γ, VASP relaxed 22 defect structures with PBEsol, and then, with r²SCAN, the best at each charge that the defect held. A relaxation stops, often at its first step in the second functional, once it is predicted to gain under 4 meV more in the first or 8 meV in the second, and that gain is counted. One that runs out of steps may have up to 50 meV left. The size correction (after Kumagai and Oba) uses a static permittivity of 10.4 to 13.9 by axis.", "VASP then ran HSE06 on five of the defect's structures and on the perfect cell, with the atoms held. Those are the states that were stable in r²SCAN or might become so, with any other spin that lay lowest in PBEsol but that neither of the two could hold, and the hybrid hasn't tested any other charge. The valence-band top is the perfect cell's highest level, moved by r²SCAN's step from its k-point to the true top, and the gap of 5.9 eV is HSE06's by our DFT code.", "Each charge's spin was chosen at a k-point that splits degenerate levels, and in PBEsol unless another came close there, so a higher one may be the true one. Only the nearest neighbours are listed, so longer bonds may be left out.", "The remaining notes are on the crystal's structure and ground state.", "The gap in r²SCAN is typically 20 to 30% too narrow, by our tests."], "caution": "Some of these results are doubtful; see the notes after them.", "values": {"host_band_gap_eV": 5.94, "stable_charges": [1, 0, -3], "transition_levels": [{"charges": "+1/0", "above_valence_band_eV": 4.04, "below_conduction_band_eV": 1.9}, {"charges": "0/-3", "above_valence_band_eV": 5.17, "below_conduction_band_eV": 0.77}]}, "structure": {"cell": {"a": 9.992, "b": 5.56, "c": 12.964, "beta": 105.21}, "sites": [["K", "8f", 0.1502, 0.2088, 0.6795], ["Zr", "4c", 0.25, 0.25, 0], ["Ge", "8f", 0.0363, 0.2811, 0.3781], ["O", "4e", 0, 0.1391, 0.25], ["O", "8f", 0.1221, 0.4488, 0.8716], ["O", "8f", 0.1268, 0.3404, 0.1022], ["O", "8f", 0.1319, 0.0599, 0.4587]], "relaxed_in": "r²SCAN", "starting_structure": "a measured one from the Crystallography Open Database"}, "ground_state": {"method": "r²SCAN", "program": "our DFT code", "energy_above_hull_meV_per_atom": 0, "magnetic_order": "none"}, "notes_on_the_results": {"notes": ["As the Fermi level rises through the gap, the defect's charge goes from +1 to 0, then −3. (+1/0) lies 4.04 eV above the valence-band top and 1.90 eV below the conduction-band bottom. (0/−3) lies 5.17 eV above the valence-band top and 0.77 eV below the conduction-band bottom. It takes more than one electron at once (negative U), and there the charge −1 lies 0.12 eV higher and −2 lies 0.51 eV higher.", "Counting from the valence-band top, the study from r²SCAN's energies, in the same gap, has (+1/0) at 4.17 eV; (0/−1) at 4.84 eV; (−1/−3) at 5.04 eV.", "At a charge of +1, it has 6 O at 1.99 to 2.04 Å, where Zr had 6 O at 2.08 to 2.12 Å. At a charge of 0, with one unpaired electron and 92% of the atoms' spin on one Nb, it has 6 O at 2.07 to 2.09 Å, where Zr had 6 O at 2.08 to 2.12 Å. At a charge of −3, it has 6 O at 1.78 to 2.21 Å, where Zr had 6 O at 2.08 to 2.12 Å, and lies 0.3 Å off the site, and one O atom has moved 2.3 Å off its site.", "At a charge of +1 and −3 at least one starting structure didn't settle, or rearranged the whole cell, and is left out. Where Nb has a partly filled d or f shell, its levels are less sure, since its structures and spins come from semilocal functionals, and a hybrid too can misplace such a shell.", "HSE06 often makes so wide a gap too narrow, by a few tenths of an eV or, in the widest, by over 2 eV, so levels may lie further from one edge or both than is given, and one just inside the true gap may be missed."], "on_the_method": {"known_error": "Twenty donors' levels were 0.13 eV from measured ones on average, but the eight deeper than 0.1 eV were 0.3 off and the worst 1.2."}}, "run_times": {"this_property": ["Our DFT code, r²SCAN single point (24 atoms, 32 k-points): 12 s on 4 vCPUs (AMD EPYC).", "Our DFT code, HSE06 single point with band energies (24 atoms, 15 k-points, bands at 2 k-points): 73 s on 16 vCPUs (Intel Xeon).", "Our DFT code, r²SCAN single point with band energies (24 atoms, 54 k-points, bands at 4 k-points): 30 s on 4 vCPUs (Intel Xeon).", "Our DFT code, r²SCAN DFPT Γ-point phonons, permittivity and Born charges with their ground state (24 atoms, 32 k-points, further k-points of its own for the field's response): 41 s on 16 vCPUs (AMD EPYC).", "pydefect, finite-size charge corrections, 28 runs: 2 to 4 s each on 4 vCPUs, summing to 71 s.", "Its runs, timed or not, include those on the perfect crystal, and the semilocal search for the defect's structures."]}}